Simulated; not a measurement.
{"formula": "Ba2VO2F5", "space_group": "P-1", "property": "Seebeck coefficient against doping and temperature", "of": {"carriers": "electrons"}, "method": {"name": "Boltzmann equation at a constant relaxation time, on HSE06's bands with spin–orbit coupling, as our own script fitted them to its levels and r²SCAN's", "program": "The DFT code and BoltzTraP2 26.3.1", "known_error": "In our only tests with gaps over 1 eV in r²SCAN, on three oxides and TiCoSb, whose gaps reach 2.2 eV, it fell short of all 14 measured coefficients, typically by a third."}, "notes": ["BoltzTraP2 interpolated the bands from 82 k-points that symmetry leaves distinct, and misses further points near the edges by about 1 meV.", "Each mass is that of one parabolic band with as many electrons and the same conductivity or Seebeck coefficient.", "The values without an axis are for grains of all orientations side by side. In so low a symmetry the axes are the conductivity's principal ones, which are found anew at each doping and temperature.", "While one sign of carrier conducts, the coefficient depends on how the relaxation time changes with energy, and not on its length. The second set of values has scattering in proportion to the density of states, which in doped crystals missed measurements by more, nearly always falling short, and sometimes had the wrong sign.", "Doping only moves the Fermi level in the static crystal's bands, which is crude at 10²¹ per cm³. Phonon drag and polarons are left out, and whether the crystal can be so doped or so heated isn't calculated.", "The remaining notes are on the crystal's structure and ground state.", "In our tests on thirteen oxides of pentavalent V, the gap in r²SCAN was from 13% narrower than the measured one to 30% wider, and more often wider."], "caution": "Some of these results are doubtful; see the notes after them.", "structure": {"cell": {"a": 5.795, "b": 7.632, "c": 8.71, "alpha": 102.15, "beta": 108.24, "gamma": 110.48}, "sites": [["Ba", "2i", 0.0319, 0.2392, 0.3918], ["Ba", "2i", 0.2757, 0.7771, 0.2295], ["V", "2i", 0.3956, 0.3067, 0.0931], ["O", "2i", 0.0908, 0.2559, 0.0853], ["O", "2i", 0.4941, 0.1649, 0.1848], ["F", "2i", 0.175, 0.6044, 0.4291], ["F", "2i", 0.2562, 0.0159, 0.4925], ["F", "2i", 0.2674, 0.1506, 0.8584], ["F", "2i", 0.2933, 0.5371, 0.9526], ["F", "2i", 0.4393, 0.4556, 0.7142]], "relaxed_in": "r²SCAN", "starting_structure": "a guess, made by putting other elements into another crystal's structure, and relaxing or resizing it with learned potentials"}, "values": {"net_doping_per_cm3": [1e+18, 1e+19, 1e+20, 1e+21], "seebeck_coefficient_microvolt_per_K": {"300 K": [-778, -579, -380, -176], "600 K": [-801, -602, -403, -200], "900 K": [-821, -622, -424, -222]}, "seebeck_coefficient_with_scattering_by_density_of_states_microvolt_per_K": {"300 K": [-771, -573, -374, -171], "600 K": [-801, -603, -404, -201], "900 K": [-831, -633, -434, -235]}, "seebeck_coefficient_by_axis_microvolt_per_K": {"best conducting": {"300 K": [-775, -577, -378, -173], "600 K": [-797, -598, -400, -196], "900 K": [-813, -615, -416, -214]}, "second": {"300 K": [-791, -592, -393, -190], "600 K": [-814, -615, -416, -213], "900 K": [-838, -640, -442, -241]}, "third": {"300 K": [-766, -567, -368, -164], "600 K": [-797, -599, -400, -197], "900 K": [-829, -631, -432, -233]}}, "conductivity_over_relaxation_time_1e18_per_ohm_m_s": {"300 K": [0.00062, 0.0062, 0.062, 0.55], "600 K": [0.00032, 0.0032, 0.031, 0.28], "900 K": [0.00021, 0.0021, 0.021, 0.19]}, "conductivity_over_relaxation_time_by_axis_1e18_per_ohm_m_s": {"best conducting": {"300 K": [0.0013, 0.013, 0.13, 1.1], "600 K": [0.00064, 0.0064, 0.064, 0.58], "900 K": [0.00042, 0.0042, 0.042, 0.38]}, "second": {"300 K": [0.00039, 0.0039, 0.039, 0.35], "600 K": [0.00022, 0.0022, 0.022, 0.2], "900 K": [0.00016, 0.0016, 0.016, 0.15]}, "third": {"300 K": [0.00018, 0.0018, 0.018, 0.15], "600 K": [8.6e-05, 0.00086, 0.0085, 0.076], "900 K": [5.8e-05, 0.00058, 0.0058, 0.053]}}, "fermi_level_above_the_conduction_band_bottom_eV": {"300 K": [-0.2, -0.15, -0.08, -0.02], "600 K": [-0.44, -0.32, -0.2, -0.08], "900 K": [-0.68, -0.5, -0.33, -0.14]}, "conductivity_mass_in_electron_masses": {"300 K": [45, 45, 46, 51], "600 K": [89, 89, 90, 99], "900 K": [130, 130, 130, 150]}, "seebeck_mass_in_electron_masses": {"300 K": [9.0, 9.0, 8.9, 7.7], "600 K": [5.4, 5.4, 5.3, 4.8], "900 K": [4.2, 4.2, 4.2, 3.9]}, "highest_power_factor_over_relaxation_time_1e10_W_per_m_K2_s": {"300 K": 1.7, "600 K": 1.1, "900 K": 0.95}, "doping_at_that_power_factor_per_cm3": {"300 K": 7e+20, "600 K": 1e+21, "900 K": 1e+21}, "seebeck_coefficient_at_that_power_factor_microvolt_per_K": {"300 K": -204, "600 K": -204, "900 K": -222}, "gap_of_these_bands_eV": 5.11}, "ground_state": {"method": "r²SCAN", "program": "dft", "energy_above_hull_meV_per_atom": 0, "magnetic_order": "none"}, "notes_on_the_results": {"notes": ["The electrons are so heavy that they may hop rather than move in bands, which the calculation assumes.", "The bands are r²SCAN's, corrected by a fit to HSE06's own levels at 40 k-points. Near the edges the fit misses a point that is left out of it by about 2 meV, on average.", "The bands have a gap of 5.11 eV, against a gap of 3.71 eV in r²SCAN with spin–orbit coupling.", "Within 0.3 eV of their bottom, the conduction bands have minima at the zone-boundary point k = (0, 0, 0.5) (one valley), at the zone-boundary point k = (0, 0, 0.5) (one valley, 0.06 eV higher) and at the zone-boundary point k = (−0.5, 0.5, 0.5) (one valley, 0.26 eV higher). Here k is in the reciprocal axes of the conventional cell. Valleys with a barrier of under 15 meV between them count as one.", "The highest power factor is sought among the dopings of 10¹⁷ to 10²¹ per cm³ that give the coefficient the carriers' own sign, and leave the Fermi level within 0.5 eV of the gap. At 900 K it is still rising at one of those limits."]}, "run_times": {"this_property": ["r²SCAN+SOC single point with band energies, 4 runs (20 atoms, 36 k-points): from 18 s (bands at 10 k-points) to 53 s (bands at 82 k-points) on 16 vCPUs (AMD EPYC), summing to 2.1 min.", "Gaussian-process model of a hybrid's correction to the bands, 3 runs: 1 to 2 s each on 4 vCPUs (AMD EPYC), summing to 5 s.", "HSE06+SOC single point with band energies, 3 runs (20 atoms, 18 k-points, light settings): from 76 s to 88 s (both of those: bands at 9 k-points) on 32 vCPUs, summing to 4.1 min.", "BoltzTraP2, band interpolation and Boltzmann transport (20 atoms, 17 bands, 82 irreducible k-points): 5 s on 4 vCPUs (AMD EPYC).", "BoltzTraP2, band interpolation and search for valleys (20 atoms, 17 bands, 82 irreducible k-points): 3 s on 4 vCPUs (AMD EPYC).", "Together these used 2.8 vCPU-hours."]}}